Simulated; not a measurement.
{"formula": "MgZrPt2Sb2", "space_group": "I-42d", "property": "phonon spectrum", "method": {"name": "harmonic phonons by finite displacements in r²SCAN", "program": "The DFT code for the forces and phonopy 4.13 for the interpolation, with our own scripts for the force constants and sums", "known_error": "In our tests of r²SCAN on insulators without moments, the highest optical frequency at Γ, without any longitudinal shift, was typically 1.3% from the measured one (91 crystals) and the entropy at 298 K 1.2% (62), with nine in ten within about 6 and 4%, but one soft polar mode was 30% too low."}, "notes": ["The force constants are from frozen waves at 4 distinct wavevectors, on a superlattice that is at least 12 Å across.", "The LO–TO splitting is from Born charges and ε∞ found by perturbation theory with r²SCAN.", "The sums over the modes are given whether or not the crystal survives to each temperature, and leave out anharmonicity and thermal expansion.", "An instability between the calculated wavevectors could be missed, as could a weak one to a uniform strain.", "The Debye temperature is that of a Debye spectrum with the same mean frequency, and can lie far from the usual one, which rests on the sound waves.", "The dispersion's lines are in the reciprocal axes of the conventional cell, and run from Γ up to the wave that doubles the primitive cell. A point with * is interpolated, which is least sure for the lowest branches, and can make a real mode imaginary. At ζ = 0 the longitudinal modes have their shift for that direction.", "Wavevectors q are in the reciprocal axes of the conventional cell.", "The values leave out spin–orbit coupling.", "The remaining notes are on the crystal's structure and ground state.", "The ground state's two gaps alone don't show whether spin–orbit coupling has inverted the bands.", "With spin–orbit coupling a gap in r²SCAN is usually too narrow, unless the bands are inverted, so it needn't be nearer the real one than the gap without."], "caution": "The crystal's structure or ground state is in some doubt; see the notes after the results.", "structure": {"cell": {"a": 6.346, "c": 12.727}, "sites": [["Mg", "4a", 0, 0, 0], ["Zr", "4b", 0, 0, 0.5], ["Pt", "8d", 0.2608, 0.25, 0.125], ["Sb", "8c", 0, 0, 0.245]], "relaxed_in": "r²SCAN", "starting_structure": "a calculated one from the Open Quantum Materials Database"}, "values": {"has_imaginary_modes": false, "highest_frequency_cm-1": 251, "optical_frequencies_at_gamma_cm-1": [91, 91, 93, 93, 104, 104, 107, 107, 119, 119, 122, 128, 131, 131, 141, 141, 152, 158, 158, 162, 163, 200, 208, 209, 209, 224, 224, 231, 231, 231, 241, 241, 248], "frequencies_at_zone_boundary_cm-1": {"q = (0, 0, 1)": [58, 58, 62, 62, 91, 91, 92, 92, 92, 92, 123, 123, 125, 125, 132, 132, 137, 137, 150, 150, 152, 152, 153, 153, 212, 212, 216, 216, 219, 219, 228, 228, 242, 242, 243, 243], "q = (1/2, 0, 1/2)": [59, 65, 66, 72, 82, 86, 94, 98, 100, 105, 110, 111, 125, 128, 137, 142, 144, 148, 151, 152, 157, 157, 168, 174, 200, 203, 211, 212, 218, 222, 226, 229, 232, 240, 246, 247], "q = (1/2, 1/2, 0)": [67, 67, 70, 70, 73, 73, 85, 85, 106, 106, 120, 120, 137, 137, 144, 144, 151, 151, 158, 158, 167, 167, 173, 173, 199, 199, 204, 204, 208, 208, 229, 229, 238, 238, 251, 251]}, "dispersion_cm-1": {"(ζ, 0, 0)": {"ζ = 0": [0, 0, 0, 91, 91, 93, 93, 104, 105, 107, 107, 119, 119, 122, 128, 131, 131, 141, 141, 152, 158, 162, 163, 163, 200, 208, 209, 214, 224, 224, 231, 231, 234, 241, 244, 248], "ζ = 1/2*": [59, 60, 71, 72, 85, 85, 93, 95, 102, 106, 110, 111, 120, 133, 136, 137, 146, 147, 149, 152, 158, 161, 169, 174, 200, 200, 210, 214, 218, 223, 224, 231, 233, 241, 242, 248], "ζ = 1": [58, 58, 62, 62, 91, 91, 92, 92, 92, 92, 123, 123, 125, 125, 132, 132, 137, 137, 150, 150, 152, 152, 153, 153, 212, 212, 216, 216, 219, 219, 228, 228, 242, 242, 243, 243]}, "(ζ, ζ, 0)": {"ζ = 0": [0, 0, 0, 91, 91, 93, 93, 104, 105, 107, 107, 119, 119, 122, 128, 131, 131, 141, 141, 152, 158, 162, 163, 163, 200, 208, 209, 214, 224, 224, 231, 231, 234, 241, 244, 248], "ζ = 1/4*": [40, 45, 74, 79, 80, 87, 90, 92, 102, 108, 114, 115, 127, 131, 131, 139, 143, 148, 150, 156, 160, 163, 164, 167, 203, 203, 209, 213, 216, 218, 229, 229, 235, 240, 245, 249], "ζ = 1/2": [67, 67, 70, 70, 73, 73, 85, 85, 106, 106, 120, 120, 137, 137, 144, 144, 151, 151, 158, 158, 167, 167, 173, 173, 199, 199, 204, 204, 208, 208, 229, 229, 238, 238, 251, 251]}, "(0, 0, ζ)": {"ζ = 0": [0, 0, 0, 91, 91, 93, 93, 104, 105, 107, 107, 119, 119, 122, 128, 131, 131, 141, 141, 156, 158, 158, 162, 163, 201, 208, 209, 209, 224, 224, 231, 231, 240, 241, 241, 248], "ζ = 1/2*": [32, 32, 55, 81, 81, 92, 92, 96, 97, 108, 117, 121, 121, 124, 132, 132, 137, 144, 144, 149, 149, 156, 156, 159, 205, 212, 212, 213, 222, 222, 229, 229, 241, 242, 242, 245], "ζ = 1": [58, 58, 62, 62, 91, 91, 92, 92, 92, 92, 123, 123, 125, 125, 132, 132, 137, 137, 150, 150, 152, 152, 153, 153, 212, 212, 216, 216, 219, 219, 228, 228, 242, 242, 243, 243]}}, "density_of_states": {"bin_width_cm-1": 20, "percent_of_modes": [0, 1, 3, 9, 11, 10, 10, 16, 7, 0, 15, 10, 8]}, "mean_frequency_cm-1": 153, "mean_frequency_by_element_cm-1": {"Mg": 224, "Zr": 190, "Pt": 107, "Sb": 144}, "debye_temperature_of_the_mean_frequency_K": 293, "widest_gap_cm-1": 25, "branch_groups": [{"branches": 24, "range_cm-1": [0, 174], "kinetic_energy_percent": {"Pt": 47, "Sb": 44}}, {"branches": 12, "range_cm-1": [199, 251], "kinetic_energy_percent": {"Mg": 45, "Zr": 38, "Sb": 11}}], "zero_point_energy_meV_per_atom": 28.4, "vibrational_free_energy_meV_per_atom": {"50 K": 28, "100 K": 24, "200 K": 3, "298 K": -28, "600 K": -168, "1000 K": -414}, "vibrational_entropy_J_per_K_mol_atoms": {"50 K": 3.7, "100 K": 12.3, "200 K": 26.1, "298 K": 35.4, "600 K": 52.3, "1000 K": 65.0}, "isochoric_heat_capacity_J_per_K_mol_atoms": {"50 K": 7.9, "100 K": 16.8, "200 K": 22.3, "298 K": 23.7, "600 K": 24.6, "1000 K": 24.8}, "isochoric_specific_heat_at_298_K_J_per_g_K": 0.19, "mean_on_site_force_constant_N_per_m": {"Mg": 74, "Zr": 206, "Pt": 151, "Sb": 161}, "rms_displacement_along_one_axis_at_298_K_Å": {"Mg": 0.092, "Zr": 0.064, "Pt": 0.072, "Sb": 0.069}, "rms_displacement_along_one_axis_at_0_K_Å": {"Mg": 0.057, "Zr": 0.033, "Pt": 0.03, "Sb": 0.033}, "rms_displacement_by_axis_at_298_K_Å": {"Mg": {"c": 0.09, "perpendicular to c": 0.092}, "Zr": {"c": 0.064, "perpendicular to c": 0.064}, "Pt": {"c": 0.072, "perpendicular to c": 0.071}, "Sb": {"c": 0.069, "perpendicular to c": 0.069}}}, "ground_state": {"method": "r²SCAN", "program": "dft", "energy_above_hull_meV_per_atom": 0, "magnetic_order": "none"}, "notes_on_the_results": {"notes": ["The optical frequencies at Γ are without the shift of the longitudinal modes, which takes none above the highest.", "The zone's boundary is listed only where a wave doubles the cell. The softest mode there has 61% of its kinetic energy on Pt and 28% on Sb, and moves the atoms mostly perpendicular to c. Pt moves furthest.", "The remaining notes are on the crystal's structure and ground state.", "Without spin–orbit coupling, a narrow gap in r²SCAN of a compound of Sb, Te, Hg or Tl can be too wide as well as too narrow."]}, "run_times": {"this_property": ["r²SCAN single point (12 atoms, 256 k-points): 37 s on 4 vCPUs (AMD EPYC).", "r²SCAN single point, 45 runs: from 23 s (12 atoms, 256 k-points) to 68 s (24 atoms, 128 k-points) on 16 vCPUs (AMD EPYC), summing to 37 min.", "r²SCAN DFPT permittivity and Born charges with their ground state (12 atoms, 147 k-points, 10×10×10 k-mesh for the density and further k-points of its own for the field's response): 78 s on 16 vCPUs (AMD EPYC).", "phonopy, phonon spectrum and thermal properties from given force constants (12 atoms): 3 s on 4 vCPUs (AMD EPYC).", "phonopy, phonon density of states from given force constants (12 atoms): 2 s on 4 vCPUs (AMD EPYC).", "phonopy, phonon dispersion from given force constants (12 atoms): 2 s on 4 vCPUs (AMD EPYC).", "Together these used 10 vCPU-hours."]}}